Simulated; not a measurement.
{"material": "amorphous SiO₂/largely crystalline HfO₂ with an oxide layer of 75% P and 25% Ga", "family": "dipole layers between amorphous silica and largely crystalline hafnia", "design": {"dopant": "P", "codopant": "Ga", "share": 25}, "added_cations_1e14_per_cm2": {"Ga": 1.81, "P": 5.44}, "method": "Learned potentials made this structure. NEP89 quenched the two films, and PET-MAD relaxed them, and then, with every mass set to 25 u, melted the middle of the stack at 5000 K, held it at 3200 K for 4.5 ps, cooled it to 1400 K in 9 ps and then to 100 K, and relaxed it. r²SCAN at 500 eV (PAW, Γ point, dipole correction) then relaxed it for up to 12 steps, towards 0.12 eV/Å. Atoms tagged 0 stayed where the potentials put them, and those tagged 2 moved as one body. The undoped stacks' and crystalline oxides' values were calculated beforehand in the DFT code, with the same PAW files. A threshold shift is the vacuum step of a blank, which is the same stack with a layer of HfO₂, less this stack's. In trials with P alone, no chain of bonds joined the silica to the hafnia in 3 of 16 cells. The shift of such a cell is that of two separate faces with the oxide between them, and not of a bonded gate stack.", "check_against_measurements": "This method missed its check: for six elements, differences between mean shifts were 0.32 V off, where 0.25 was allowed and predicting no change gives 0.44. That supports a large change's direction, and not its size. The other quantities are unchecked. No measured shift was compared for Ga. No measured shift was compared for P.", "limits": "There is no silicon channel, gate metal or fixed charge, and the layer was put at the interface by hand. The potentials have no explicit long-range electrostatics. PET-MAD's energies favour large dipoles more than r²SCAN's do, so it probably exaggerates differences between layers. The slab's free faces can set its gap. The melt's height is fixed by an assumed volume for each oxide, which the added thickness mostly repeats.", "note": "This is one small glass. Its step scatters from glass to glass by 0.6 to 1.2 V, depending on the layer, so only the mean of many is a prediction. A state's shares are as the DFT code divides it among the atoms, and another division would give other shares.", "zero_of_the_shifts": "The blank only adds HfO₂ to HfO₂, which should shift nothing, yet its vacuum step lies 0.26 ± 0.05 V from that of the stack with no layer, for an unknown cause. So the zero of these shifts is unsure by about that much, and those from the blank were mostly more negative than the measured ones.", "threshold_shift_of_all_cells_V": {"mean": -0.287, "standard_error": 0.1, "cells": 124, "mean_from_the_stack_with_no_layer": -0.021}, "r2SCAN": {"vacuum_step_hafnia_less_silica_eV": -2.219, "slab_gap_eV": 4.181, "highest_filled_state_shares": {"O": 0.93, "Si": 0.01, "Hf": 0.01, "P": 0.05, "Ga": 0.0}, "lowest_empty_state_shares": {"O": 0.39, "Si": 0.0, "Hf": 0.61, "P": 0.0, "Ga": 0.0}, "threshold_shift_V": 0.323, "largest_force_left_eV_per_angstrom": 0.067, "dopants": {"Ga": {"effective_coordination_number": 3.87, "oxygen_bond_angstrom": 1.828, "share_of_its_oxygens_on_Si": 0.38, "share_of_its_oxygens_on_Hf": 0.25}, "P": {"effective_coordination_number": 3.9, "oxygen_bond_angstrom": 1.535, "share_of_its_oxygens_on_Si": 0.04, "share_of_its_oxygens_on_Hf": 0.7}}, "Si_O_Si_bridges": 46, "oxygens_on_one_Si": 4, "O_O_bonds": 0}, "structure_from_the_learned_potentials": {"cell_angstrom": [10.5, 10.5, 30.0], "elements": "O O O O Si Si O Si Si Si Si O O Si O O O O Si O O O Si O O O Si Si O Si Si Si Si O O O O Si O O O Si O Si O O O O Si O O O O O O Si Si O Si O O O O O Si O O O O Si O O Hf O O O O O O O O O O O O O O Hf O Hf O Hf O O Hf O O O O O Hf Hf O Hf O O O O O Hf O Hf Hf Hf O Hf O Hf O Hf O O O O O O Hf Hf Hf O Hf O O O Hf Hf Hf O O O O Hf Hf O P O O O P O P O O O P O Ga O O O O O O P O Ga O O P O", "tags": "11100110101111110100100100100100010101110111101110000011010011101010010111211112112221122211221212112121222222211222121212121112221211212112111211111111111111111111111111", "positions_angstrom": [[1.927, 3.669, 10.946], [10.2, 7.196, 13.392], [2.191, 3.935, 13.692], [1.158, 9.436, 7.32], [10.282, 9.322, 8.126], [6.857, 5.59, 12.394], [3.454, 10.47, 12.695], [3.871, 9.848, 6.634], [1.354, 3.256, 12.415], [7.702, 5.45, 6.586], [3.779, 0.235, 9.51], [4.002, 6.631, 10.829], [0.865, 5.914, 11.102], [8.679, 7.811, 13.711], [10.339, 3.152, 15.036], [10.255, 3.412, 12.255], [6.388, 6.367, 6.387], [0.624, 10.165, 12.059], [8.786, 3.986, 8.979], [4.925, 8.612, 6.464], [10.307, 4.467, 9.265], [4.45, 1.598, 8.956], [5.206, 7.167, 7.147], [8.564, 10.312, 11.07], [5.641, 7.363, 8.712], [8.546, 9.056, 5.546], [3.507, 7.292, 12.248], [4.771, 2.083, 7.442], [7.656, 3.997, 5.851], [1.219, 4.786, 9.979], [1.164, 9.407, 5.708], [3.706, 4.853, 8.042], [9.131, 0.048, 5.949], [4.884, 4.892, 9.159], [3.899, 6.18, 7.107], [8.285, 3.324, 10.392], [9.299, 10.493, 7.579], [8.679, 3.16, 11.982], [6.241, 0.044, 12.549], [5.483, 4.997, 12.937], [9.624, 7.906, 7.666], [10.021, 9.624, 11.006], [2.015, 7.964, 12.016], [7.85, 0.139, 12.505], [4.798, 9.966, 10.498], [0.422, 7.996, 5.3], [2.453, 0.584, 10.377], [6.626, 5.981, 10.82], [5.317, 6.27, 9.918], [3.931, 3.467, 7.211], [6.352, 2.299, 7.31], [4.395, 0.877, 6.399], [0.125, 0.099, 5.243], [2.744, 9.601, 5.45], [8.5, 9.43, 13.446], [2.076, 0.406, 11.946], [9.46, 7.758, 6.03], [9.904, 8.023, 11.122], [7.792, 2.586, 6.657], [8.871, 6.288, 5.81], [7.951, 4.414, 12.69], [8.231, 1.737, 12.693], [7.516, 6.946, 13.01], [8.246, 1.367, 5.667], [4.851, 9.844, 12.121], [8.867, 2.793, 7.868], [1.722, 1.746, 12.728], [2.251, 5.004, 8.741], [7.91, 5.144, 8.191], [0.544, 7.235, 11.968], [3.472, 9.816, 8.222], [0.173, 9.797, 9.572], [1.6, 3.409, 15.77], [0.303, 5.03, 19.389], [1.43, 9.523, 24.754], [4.184, 6.819, 19.006], [2.556, 3.992, 19.155], [3.864, 8.067, 16.017], [1.976, 10.076, 17.086], [6.672, 6.025, 24.757], [2.771, 1.81, 16.296], [0.539, 7.852, 20.227], [1.744, 7.773, 22.938], [9.487, 9.528, 24.705], [9.484, 6.032, 24.712], [7.516, 10.437, 16.987], [0.333, 2.772, 20.12], [5.525, 0.775, 24.326], [4.274, 4.282, 22.744], [8.116, 6.029, 23.235], [5.9, 0.466, 19.579], [2.573, 7.689, 20.256], [4.274, 0.776, 22.739], [7.0, 4.277, 22.942], [6.17, 6.4, 18.698], [6.999, 0.777, 22.941], [0.739, 3.17, 17.672], [4.23, 6.035, 24.703], [6.898, 7.825, 19.871], [7.895, 6.67, 17.562], [5.528, 4.277, 24.329], [4.109, 0.848, 20.544], [6.998, 7.777, 22.944], [3.983, 4.177, 20.642], [1.747, 0.775, 22.937], [9.526, 0.777, 22.751], [9.486, 2.527, 24.706], [6.673, 9.527, 24.757], [1.745, 4.279, 22.932], [2.862, 9.525, 23.221], [4.231, 9.528, 24.694], [9.668, 0.892, 20.621], [0.443, 9.167, 18.156], [0.282, 0.775, 24.332], [9.526, 4.279, 22.752], [5.524, 7.776, 24.33], [0.561, 10.478, 19.705], [0.282, 4.276, 24.333], [9.0, 8.902, 18.809], [0.28, 7.774, 24.336], [2.231, 5.193, 16.34], [1.428, 6.022, 24.756], [8.436, 9.748, 21.115], [1.429, 2.529, 24.749], [5.337, 2.568, 20.677], [2.964, 2.436, 21.152], [6.706, 2.711, 19.25], [2.865, 6.027, 23.224], [8.114, 9.527, 23.233], [4.232, 2.528, 24.693], [9.262, 4.281, 20.543], [6.673, 2.526, 24.753], [5.73, 8.55, 17.563], [6.989, 4.28, 15.591], [8.116, 2.526, 23.232], [9.092, 7.885, 20.586], [2.864, 2.528, 23.219], [5.702, 4.733, 19.686], [8.28, 2.514, 21.066], [9.527, 7.774, 22.751], [8.469, 6.028, 21.088], [3.238, 6.614, 17.185], [7.056, 9.559, 18.806], [4.274, 7.775, 22.741], [9.028, 6.8, 16.538], [2.053, 7.793, 18.281], [5.923, 9.2, 15.051], [8.353, 2.272, 16.743], [1.05, 3.719, 19.045], [5.713, 3.092, 17.442], [5.643, 4.126, 16.299], [4.409, 10.47, 16.622], [5.223, 5.525, 16.928], [10.24, 7.597, 16.978], [8.661, 0.899, 17.289], [9.513, 5.403, 16.165], [3.93, 4.775, 13.792], [4.508, 3.809, 15.309], [8.408, 1.123, 18.894], [4.731, 8.307, 12.561], [8.44, 7.55, 15.313], [10.016, 0.302, 17.052], [3.337, 1.008, 18.635], [3.064, 0.607, 17.181], [3.219, 6.387, 13.536], [8.798, 3.765, 15.75], [3.177, 9.499, 20.953], [2.94, 5.928, 21.141], [5.054, 9.047, 16.202], [8.088, 4.095, 18.999]]}, "structure_after_r2SCAN": {"cell_angstrom": [10.5, 10.5, 30.0], "elements": "O O O O Si Si O Si Si Si Si O O Si O O O O Si O O O Si O O O Si Si O Si Si Si Si O O O O Si O O O Si O Si O O O O Si O O O O O O Si Si O Si O O O O O Si O O O O Si O O Hf O O O O O O O O O O O O O O Hf O Hf O Hf O O Hf O O O O O Hf Hf O Hf O O O O O Hf O Hf Hf Hf O Hf O Hf O Hf O O O O O O Hf Hf Hf O Hf O O O Hf Hf Hf O O O O Hf Hf O P O O O P O P O O O P O Ga O O O O O O P O Ga O O P O", "tags": "11100110101111110100100100100100010101110111101110000011010011101010010111211112112221122211221212112121222222211222121212121112221211212112111211111111111111111111111111", "positions_angstrom": [[1.937, 3.791, 10.985], [10.166, 7.238, 13.406], [2.087, 4.122, 13.718], [1.158, 9.436, 7.32], [10.282, 9.322, 8.126], [6.83, 5.618, 12.401], [3.459, 10.519, 12.687], [3.871, 9.848, 6.634], [1.35, 3.348, 12.43], [7.702, 5.45, 6.586], [3.768, 0.245, 9.5], [3.981, 6.683, 10.822], [0.792, 6.003, 11.054], [8.646, 7.892, 13.664], [10.108, 3.775, 14.998], [10.253, 3.409, 12.252], [6.388, 6.367, 6.387], [0.624, 10.324, 12.056], [8.786, 3.986, 8.979], [4.925, 8.612, 6.464], [10.308, 4.464, 9.265], [4.45, 1.598, 8.956], [5.206, 7.167, 7.147], [8.598, 10.452, 11.01], [5.641, 7.363, 8.712], [8.546, 9.056, 5.546], [3.485, 7.382, 12.219], [4.771, 2.083, 7.442], [7.656, 3.997, 5.851], [1.204, 4.844, 9.971], [1.164, 9.407, 5.708], [3.706, 4.853, 8.042], [9.131, 0.048, 5.949], [4.867, 4.905, 9.179], [3.899, 6.18, 7.107], [8.274, 3.366, 10.405], [9.299, 10.493, 7.579], [8.67, 3.211, 11.993], [6.248, 0.107, 12.462], [5.466, 4.974, 12.931], [9.624, 7.906, 7.666], [10.044, 9.737, 11.0], [1.982, 8.033, 11.992], [7.848, 0.221, 12.437], [4.766, 9.957, 10.488], [0.422, 7.996, 5.3], [2.458, 0.652, 10.369], [6.599, 6.016, 10.836], [5.298, 6.293, 9.919], [3.931, 3.467, 7.211], [6.352, 2.299, 7.31], [4.395, 0.877, 6.399], [0.125, 0.099, 5.243], [2.744, 9.601, 5.45], [8.485, 9.496, 13.352], [2.1, 0.515, 11.944], [9.46, 7.758, 6.03], [9.862, 8.148, 11.193], [7.792, 2.586, 6.657], [8.871, 6.288, 5.81], [7.954, 4.471, 12.709], [8.207, 1.802, 12.699], [7.48, 6.974, 13.035], [8.246, 1.367, 5.667], [4.85, 9.894, 12.109], [8.867, 2.793, 7.868], [1.846, 1.875, 12.741], [2.251, 5.004, 8.741], [7.91, 5.144, 8.191], [0.509, 7.304, 11.967], [3.472, 9.816, 8.222], [0.213, 9.787, 9.568], [1.343, 4.005, 15.775], [-0.009, 5.611, 19.377], [1.085, 10.134, 24.77], [3.944, 7.344, 19.053], [2.236, 4.565, 19.165], [3.584, 8.63, 15.993], [1.697, 10.623, 17.127], [6.328, 6.635, 24.772], [2.447, 2.368, 16.308], [0.26, 8.449, 20.228], [1.4, 8.383, 22.953], [9.143, 10.138, 24.72], [9.14, 6.643, 24.727], [7.229, 10.984, 17.018], [0.001, 3.358, 20.12], [5.18, 1.386, 24.341], [3.93, 4.893, 22.76], [7.772, 6.639, 23.25], [5.614, 1.053, 19.651], [2.313, 8.269, 20.257], [3.93, 1.386, 22.755], [6.656, 4.888, 22.957], [5.945, 6.893, 18.783], [6.655, 1.387, 22.956], [0.445, 3.724, 17.673], [3.886, 6.646, 24.718], [6.594, 8.401, 19.89], [7.612, 7.267, 17.588], [5.184, 4.887, 24.344], [3.779, 1.439, 20.553], [6.654, 8.388, 22.959], [3.64, 4.774, 20.666], [1.403, 1.386, 22.952], [9.182, 1.387, 22.766], [9.142, 3.137, 24.721], [6.329, 10.138, 24.772], [1.401, 4.89, 22.947], [2.518, 10.135, 23.236], [3.887, 10.138, 24.71], [9.358, 1.486, 20.627], [0.161, 9.719, 18.19], [-0.062, 1.385, 24.347], [9.181, 4.89, 22.767], [5.18, 8.387, 24.345], [0.242, 11.058, 19.744], [-0.062, 4.886, 24.348], [8.698, 9.49, 18.838], [-0.065, 8.384, 24.351], [2.001, 5.762, 16.376], [1.084, 6.632, 24.771], [8.118, 10.346, 21.129], [1.085, 3.139, 24.764], [4.978, 3.142, 20.746], [2.617, 3.031, 21.169], [6.42, 3.284, 19.4], [2.521, 6.637, 23.239], [7.77, 10.137, 23.249], [3.887, 3.138, 24.709], [8.956, 4.901, 20.543], [6.329, 3.137, 24.768], [5.403, 9.155, 17.58], [6.774, 4.852, 15.682], [7.772, 3.137, 23.247], [8.811, 8.492, 20.599], [2.519, 3.139, 23.234], [5.418, 5.287, 19.826], [7.939, 3.131, 21.07], [9.183, 8.384, 22.766], [8.167, 6.64, 21.101], [3.02, 7.181, 17.199], [6.739, 10.133, 18.831], [3.93, 8.386, 22.757], [8.809, 7.254, 16.632], [1.824, 8.364, 18.302], [5.656, 9.758, 15.057], [8.12, 2.772, 16.67], [0.733, 4.293, 19.038], [5.53, 3.631, 17.556], [5.444, 4.641, 16.396], [4.105, 11.05, 16.582], [4.98, 6.033, 17.011], [9.974, 8.127, 17.062], [8.381, 1.438, 17.296], [9.317, 5.825, 16.483], [3.89, 4.886, 13.759], [4.328, 4.222, 15.438], [8.128, 1.723, 18.896], [4.736, 8.359, 12.559], [8.329, 7.802, 15.272], [9.731, 0.819, 17.09], [3.075, 1.582, 18.628], [2.772, 1.17, 17.18], [3.217, 6.504, 13.525], [8.576, 4.301, 15.775], [2.856, 10.097, 20.972], [2.58, 6.512, 21.159], [4.766, 9.622, 16.194], [7.746, 4.75, 19.037]]}, "run_times": ["melt and quench of 2 cells with the learned potential PET-MAD, 64 runs (170 atoms): 2,056 to 5,456 s each on 4 vCPUs (AMD EPYC, Intel Xeon).", "r²SCAN relaxation, 127 runs (170 atoms): 117 to 1,226 s each on 16 vCPUs (AMD EPYC, Intel Xeon).", "HSE06 single point, 4 runs (170 atoms): 515 to 1,251 s each on 16 vCPUs (AMD EPYC, Intel Xeon)."]}